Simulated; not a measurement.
{"material": "amorphous SiO₂/largely crystalline HfO₂ with an oxide layer of 75% Zr and 25% Ga", "family": "dipole layers between amorphous silica and largely crystalline hafnia", "design": {"dopant": "Ga", "codopant": "Zr", "share": 75}, "added_cations_1e14_per_cm2": {"Ga": 1.81, "Zr": 5.44}, "method": "Learned potentials made this structure. NEP89 quenched the two films, and PET-MAD relaxed them, and then, with every mass set to 25 u, melted the middle of the stack at 5000 K, held it at 3200 K for 4.5 ps, cooled it to 1400 K in 9 ps and then to 100 K, and relaxed it. r²SCAN at 500 eV (PAW, Γ point, dipole correction) then relaxed it for up to 12 steps, towards 0.12 eV/Å. Atoms tagged 0 stayed where the potentials put them, and those tagged 2 moved as one body. The undoped stacks' and crystalline oxides' values were calculated beforehand in the DFT code, with the same PAW files. A threshold shift is the vacuum step of a blank, which is the same stack with a layer of HfO₂, less this stack's.", "check_against_measurements": "This method missed its check: for six elements, differences between mean shifts were 0.32 V off, where 0.25 was allowed and predicting no change gives 0.44. That supports a large change's direction, and not its size. The other quantities are unchecked. No measured shift was compared for Ga. No measured shift was compared for Zr.", "limits": "There is no silicon channel, gate metal or fixed charge, and the layer was put at the interface by hand. The potentials have no explicit long-range electrostatics. PET-MAD's energies favour large dipoles more than r²SCAN's do, so it probably exaggerates differences between layers. The slab's free faces can set its gap. The melt's height is fixed by an assumed volume for each oxide, which the added thickness mostly repeats.", "note": "This is one small glass. Its step scatters from glass to glass by 0.6 to 1.2 V, depending on the layer, so only the mean of many is a prediction. A state's shares are as the DFT code divides it among the atoms, and another division would give other shares.", "zero_of_the_shifts": "The blank only adds HfO₂ to HfO₂, which should shift nothing, yet its vacuum step lies 0.26 ± 0.05 V from that of the stack with no layer, for an unknown cause. So the zero of these shifts is unsure by about that much, and those from the blank were mostly more negative than the measured ones. This layer's mean shift is negative from the blank and positive from the stack with no layer, so the calculation doesn't show which way it moves a threshold.", "threshold_shift_of_all_cells_V": {"mean": -0.152, "standard_error": 0.068, "cells": 128, "mean_from_the_stack_with_no_layer": 0.113}, "r2SCAN": {"vacuum_step_hafnia_less_silica_eV": -1.189, "slab_gap_eV": 4.414, "highest_filled_state_shares": {"Si": 0.0, "O": 0.95, "Hf": 0.04, "Zr": 0.01, "Ga": 0.0}, "lowest_empty_state_shares": {"Si": 0.01, "O": 0.49, "Hf": 0.24, "Zr": 0.06, "Ga": 0.2}, "threshold_shift_V": -0.052, "largest_force_left_eV_per_angstrom": 0.099, "dopants": {"Ga": {"effective_coordination_number": 3.83, "oxygen_bond_angstrom": 1.879, "share_of_its_oxygens_on_Si": 0.29, "share_of_its_oxygens_on_Hf": 0.71}, "Zr": {"effective_coordination_number": 5.27, "oxygen_bond_angstrom": 2.076, "share_of_its_oxygens_on_Si": 0.3, "share_of_its_oxygens_on_Hf": 0.61}}, "Si_O_Si_bridges": 43, "oxygens_on_one_Si": 10, "O_O_bonds": 0}, "structure_from_the_learned_potentials": {"cell_angstrom": [10.5, 10.5, 29.0], "elements": "Si Si O O O O Si Si O Si Si Si O O Si O O O O O Si Si Si O Si Si O O Si Si O Si O O O O O Si Si O O O O O O O O O O O Si O Si O O O Si O O O Si O O O O O O O O Si Si O O O O O Hf Hf Hf O O O Hf O O O O O Hf O Hf O Hf O O O O Hf O O Hf O Hf Hf Hf O O Hf Hf O Hf O O O O O Hf O O O O O Hf Hf Hf O Hf O Hf O O O O O O Hf O O O O O Hf O Hf O Zr O Zr Zr O O Zr O O O Ga O O Zr O O Ga O O Zr O O", "tags": "11101110100010000010101010011111000100001110011001001010010111100110010111211111121212222121212112221222111211222212111221212112221111222222112111111111111111111111111", "positions_angstrom": [[2.331, 1.757, 10.963], [8.041, 1.131, 9.201], [1.704, 5.71, 9.533], [2.651, 1.291, 7.204], [0.97, 7.543, 18.148], [7.864, 8.192, 13.038], [2.308, 9.862, 12.577], [8.625, 1.405, 6.094], [5.591, 8.952, 12.044], [2.862, 2.906, 7.134], [1.826, 6.92, 8.487], [10.411, 3.842, 6.045], [3.522, 9.633, 13.61], [6.499, 3.457, 7.368], [7.624, 4.631, 7.412], [4.256, 3.054, 6.213], [7.015, 5.874, 6.588], [8.949, 10.359, 5.672], [7.3, 8.028, 10.27], [7.37, 8.236, 5.546], [8.973, 2.258, 11.862], [3.783, 0.12, 7.242], [2.431, 4.321, 9.864], [3.461, 9.398, 6.21], [6.814, 7.876, 11.85], [7.291, 8.768, 8.752], [8.755, 1.414, 7.738], [7.292, 6.556, 16.08], [5.908, 5.26, 13.48], [7.361, 3.838, 10.078], [7.894, 1.843, 13.001], [4.596, 3.695, 11.397], [2.096, 7.242, 5.341], [6.136, 8.044, 7.862], [7.091, 1.838, 5.608], [7.261, 4.534, 14.115], [9.135, 4.276, 6.958], [0.604, 6.722, 5.828], [6.324, 7.329, 6.399], [3.176, 3.6, 8.593], [2.207, 3.47, 13.977], [1.877, 0.658, 9.844], [7.059, 2.355, 9.51], [7.843, 4.937, 8.976], [9.776, 2.42, 5.463], [10.424, 2.491, 12.552], [1.579, 8.426, 9.102], [1.421, 3.504, 6.628], [3.222, 7.095, 7.664], [8.503, 3.698, 11.213], [3.409, 7.758, 6.186], [8.639, 8.682, 7.793], [5.118, 9.405, 13.527], [4.869, 7.239, 5.677], [2.826, 9.196, 11.188], [10.0, 7.893, 5.564], [8.78, 8.806, 6.145], [3.934, 2.234, 11.099], [7.026, 10.352, 9.0], [5.907, 4.196, 10.635], [0.635, 2.991, 13.957], [5.48, 8.169, 14.567], [1.546, 3.13, 10.544], [5.224, 0.85, 7.017], [3.758, 9.966, 8.702], [10.257, 4.266, 14.452], [3.494, 4.789, 10.984], [0.204, 5.249, 5.208], [0.657, 6.54, 7.446], [2.496, 9.649, 9.674], [5.748, 2.313, 6.496], [9.0, 1.173, 10.568], [3.859, 9.513, 16.468], [6.081, 2.376, 20.215], [7.887, 2.466, 23.787], [8.984, 5.953, 19.658], [7.489, 6.177, 18.232], [5.199, 4.123, 19.695], [4.787, 7.617, 19.673], [6.091, 7.726, 18.177], [3.651, 9.26, 19.785], [2.637, 5.97, 23.78], [10.026, 7.838, 19.6], [10.328, 2.468, 23.73], [2.978, 0.648, 18.526], [7.889, 5.964, 23.782], [2.63, 9.469, 23.784], [10.282, 7.721, 21.773], [9.033, 7.717, 23.359], [6.834, 9.662, 16.393], [6.446, 9.465, 22.259], [9.599, 7.07, 15.022], [9.034, 0.714, 23.362], [1.014, 5.937, 20.14], [7.56, 4.212, 21.97], [6.478, 4.224, 18.09], [8.882, 2.738, 19.254], [3.78, 0.717, 23.36], [5.033, 0.716, 21.775], [7.562, 0.713, 21.973], [2.159, 2.438, 18.129], [5.033, 7.715, 21.773], [3.781, 7.718, 23.356], [3.783, 4.218, 23.361], [9.966, 0.782, 19.603], [6.122, 9.529, 20.125], [3.307, 5.198, 16.671], [1.197, 5.97, 22.253], [7.334, 9.532, 18.45], [6.29, 5.982, 20.089], [6.447, 5.964, 22.258], [7.561, 7.717, 21.971], [5.033, 4.216, 21.776], [10.284, 0.717, 21.774], [0.864, 9.599, 19.809], [10.33, 5.969, 23.727], [2.217, 5.926, 18.379], [3.486, 7.528, 17.901], [3.702, 2.843, 19.376], [2.311, 7.721, 21.965], [2.312, 0.72, 21.968], [5.819, 0.69, 18.091], [6.446, 2.463, 22.26], [3.746, 3.782, 15.208], [1.194, 9.47, 22.254], [0.863, 2.467, 20.143], [4.66, 0.725, 19.715], [10.325, 9.47, 23.729], [1.197, 2.469, 22.256], [2.636, 2.469, 23.785], [0.436, 1.803, 15.028], [0.493, 1.321, 17.891], [8.69, 0.473, 17.949], [5.795, 0.193, 14.205], [5.072, 9.465, 23.727], [9.034, 4.214, 23.357], [5.078, 2.465, 23.733], [5.079, 5.969, 23.733], [7.882, 9.466, 23.792], [2.312, 4.219, 21.97], [3.771, 5.746, 19.644], [10.202, 4.265, 19.663], [10.283, 4.215, 21.771], [9.881, 0.721, 16.254], [1.088, 4.236, 18.13], [2.308, 9.29, 18.081], [8.213, 2.316, 16.017], [8.848, 5.256, 15.358], [4.082, 7.278, 15.892], [0.959, 9.74, 16.478], [8.891, 4.75, 17.304], [5.153, 0.478, 16.163], [6.238, 6.356, 12.333], [2.086, 0.964, 12.36], [8.846, 9.53, 19.977], [7.108, 2.545, 14.457], [9.274, 9.664, 15.14], [4.878, 5.627, 14.697], [0.583, 8.456, 14.972], [1.0, 9.174, 13.191], [5.01, 3.936, 12.968], [7.913, 3.073, 17.706], [3.234, 2.316, 16.456], [2.304, 7.409, 15.24], [7.691, 8.335, 15.077], [8.646, 7.921, 18.049], [5.474, 2.552, 15.308]]}, "structure_after_r2SCAN": {"cell_angstrom": [10.5, 10.5, 29.0], "elements": "Si Si O O O O Si Si O Si Si Si O O Si O O O O O Si Si Si O Si Si O O Si Si O Si O O O O O Si Si O O O O O O O O O O O Si O Si O O O Si O O O Si O O O O O O O O Si Si O O O O O Hf Hf Hf O O O Hf O O O O O Hf O Hf O Hf O O O O Hf O O Hf O Hf Hf Hf O O Hf Hf O Hf O O O O O Hf O O O O O Hf Hf Hf O Hf O Hf O O O O O O Hf O O O O O Hf O Hf O Zr O Zr Zr O O Zr O O O Ga O O Zr O O Ga O O Zr O O", "tags": "11101110100010000010101010011111000100001110011001001010010111100110010111211111121212222121212112221222111211222212111221212112221111222222112111111111111111111111111", "positions_angstrom": [[2.337, 1.75, 10.914], [8.049, 1.121, 9.193], [1.714, 5.714, 9.533], [2.651, 1.291, 7.204], [1.013, 7.567, 17.946], [7.927, 8.151, 12.935], [2.379, 9.874, 12.529], [8.625, 1.405, 6.094], [5.641, 8.894, 11.926], [2.862, 2.906, 7.134], [1.826, 6.92, 8.487], [10.411, 3.842, 6.045], [3.627, 9.673, 13.523], [6.499, 3.457, 7.368], [7.624, 4.631, 7.412], [4.256, 3.054, 6.213], [7.015, 5.874, 6.588], [8.949, 10.359, 5.672], [7.376, 7.982, 10.21], [7.37, 8.236, 5.546], [9.004, 2.247, 11.805], [3.783, 0.12, 7.242], [2.428, 4.322, 9.861], [3.461, 9.398, 6.21], [6.869, 7.822, 11.767], [7.291, 8.768, 8.752], [8.755, 1.414, 7.738], [7.343, 6.537, 15.946], [5.97, 5.226, 13.377], [7.361, 3.827, 10.058], [7.945, 1.798, 12.938], [4.607, 3.667, 11.331], [2.096, 7.242, 5.341], [6.136, 8.044, 7.862], [7.091, 1.838, 5.608], [7.306, 4.493, 14.023], [9.135, 4.276, 6.958], [0.604, 6.722, 5.828], [6.324, 7.329, 6.399], [3.176, 3.6, 8.593], [2.258, 3.49, 13.808], [1.846, 0.646, 9.817], [7.065, 2.341, 9.5], [7.843, 4.937, 8.976], [9.776, 2.42, 5.463], [10.463, 2.489, 12.46], [1.564, 8.428, 9.083], [1.421, 3.504, 6.628], [3.222, 7.095, 7.664], [8.496, 3.691, 11.194], [3.409, 7.758, 6.186], [8.639, 8.682, 7.793], [5.21, 9.389, 13.404], [4.869, 7.239, 5.677], [2.873, 9.195, 11.141], [10.0, 7.893, 5.564], [8.78, 8.806, 6.145], [3.948, 2.213, 11.004], [7.026, 10.352, 9.0], [5.884, 4.194, 10.54], [0.69, 3.012, 13.842], [5.567, 8.159, 14.444], [1.546, 3.122, 10.513], [5.224, 0.85, 7.017], [3.758, 9.966, 8.702], [10.326, 4.295, 14.331], [3.488, 4.769, 10.99], [0.204, 5.249, 5.208], [0.657, 6.54, 7.446], [2.483, 9.649, 9.65], [5.748, 2.313, 6.496], [9.043, 1.168, 10.517], [3.948, 9.52, 16.324], [6.156, 2.421, 20.035], [7.943, 2.506, 23.609], [9.034, 5.988, 19.508], [7.538, 6.198, 18.088], [5.239, 4.151, 19.527], [4.834, 7.652, 19.503], [6.144, 7.75, 18.008], [3.716, 9.305, 19.626], [2.693, 6.011, 23.602], [10.1, 7.858, 19.422], [10.384, 2.509, 23.552], [3.089, 0.683, 18.315], [7.945, 6.005, 23.604], [2.686, 9.51, 23.606], [10.338, 7.762, 21.595], [9.089, 7.758, 23.182], [6.917, 9.661, 16.256], [6.502, 9.506, 22.081], [9.652, 7.05, 14.927], [9.09, 0.755, 23.184], [1.061, 5.985, 19.959], [7.615, 4.253, 21.792], [6.518, 4.248, 17.912], [8.943, 2.756, 19.112], [3.836, 0.757, 23.182], [5.088, 0.756, 21.597], [7.618, 0.754, 21.796], [2.185, 2.459, 18.036], [5.089, 7.755, 21.595], [3.836, 7.759, 23.179], [3.839, 4.258, 23.183], [10.023, 0.802, 19.447], [6.185, 9.56, 19.957], [3.384, 5.269, 16.514], [1.253, 6.011, 22.076], [7.407, 9.545, 18.306], [6.34, 6.01, 19.91], [6.503, 6.005, 22.08], [7.616, 7.757, 21.794], [5.088, 4.256, 21.599], [10.34, 0.757, 21.596], [0.933, 9.624, 19.642], [10.385, 6.01, 23.549], [2.268, 5.965, 18.202], [3.532, 7.571, 17.767], [3.755, 2.848, 19.264], [2.366, 7.761, 21.787], [2.368, 0.76, 21.79], [5.915, 0.721, 17.932], [6.502, 2.503, 22.082], [3.777, 3.802, 15.066], [1.25, 9.51, 22.076], [0.92, 2.507, 19.969], [4.732, 0.769, 19.538], [10.38, 9.51, 23.551], [1.253, 2.509, 22.078], [2.691, 2.51, 23.607], [0.488, 1.833, 14.916], [0.562, 1.307, 17.749], [8.746, 0.501, 17.799], [5.947, 0.158, 14.054], [5.127, 9.506, 23.549], [9.09, 4.254, 23.179], [5.133, 2.506, 23.555], [5.135, 6.01, 23.555], [7.938, 9.506, 23.614], [2.367, 4.259, 21.792], [3.821, 5.768, 19.47], [10.247, 4.31, 19.482], [10.339, 4.255, 21.593], [9.946, 0.717, 16.112], [1.148, 4.271, 17.969], [2.379, 9.335, 17.921], [8.252, 2.327, 15.896], [8.901, 5.238, 15.251], [4.155, 7.28, 15.761], [1.031, 9.762, 16.329], [8.962, 4.74, 17.202], [5.27, 0.446, 16.013], [6.308, 6.302, 12.219], [2.14, 0.973, 12.322], [8.911, 9.545, 19.82], [7.128, 2.523, 14.358], [9.345, 9.653, 15.011], [4.931, 5.633, 14.556], [0.643, 8.426, 14.875], [1.07, 9.182, 13.122], [5.074, 3.884, 12.888], [7.942, 3.068, 17.583], [3.17, 2.456, 16.327], [2.389, 7.429, 15.085], [7.777, 8.321, 14.957], [8.704, 7.935, 17.884], [5.482, 2.505, 15.2]]}, "run_times": ["melt and quench of 2 cells with the learned potential PET-MAD, 64 runs (167 atoms): 3,161 to 8,061 s each on 4 vCPUs (AMD EPYC).", "r²SCAN relaxation, 128 runs (167 atoms): 102 to 1,540 s each on 16 vCPUs (AMD EPYC, Intel Xeon).", "HSE06 single point, 4 runs (167 atoms): 429 to 644 s each on 16 vCPUs (AMD EPYC)."]}